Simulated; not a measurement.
{"formula": "KYTeSe", "space_group": "R3m", "property": "orbital make-up of the electronic states", "method": {"name": "r²SCAN+rVV10, with Löwdin's projections of the states", "program": "our DFT code", "known_error": "In our tests on 61 crystals, our DFT code and VASP agreed within 0.05 eV on a centre and 1 point on a share nine times in ten, but another choice of orbitals often changes a share by 10 to 60% of itself, and typically moves a centre by 0.1 eV, or by 0.3 for an early metal's d and 0.7 for a metal's p."}, "notes": ["Our DFT code projects the states on free atoms' orbitals, made orthogonal by Löwdin's method, and our own script averages over energy, so counts and shares are approximate.", "A shell's centre is the mean energy of the middle 80% of its filled states, over all its element's atoms, and its marks are the means around their 10% and 90% points. Its count includes its share of the bonds, so a formally empty shell has one too.", "Energies are from the valence-band top, and states are counted down to −17 eV. A shell may have gaps between its marks, so its centre is a mean and needn't be a level. Weight in a distant band can pull a mark far out, and the centre too.", "The shares of the highest filled and the lowest empty state are means over any states that are degenerate with them. Those within 0.3 eV can differ, since a flatter band nearby can outweigh that state.", "The rest of the states lies in shells that aren't named, such as most elements' outer s, or in no orbital, as between the atoms. Most metals' empty p shells aren't projected on, so their neighbours' counts and shares take in part of that weight.", "The d shell of Y is wide enough to take in part of the neighbours' states, so its weight in the filled states can be too high.", "These states are calculated without spin–orbit coupling, which would split Se 4p and Te 5p.", "The remaining notes are on the crystal's structure and ground state.", "The gap in r²SCAN+rVV10 is typically 20 to 30% too narrow, by our tests.", "With spin–orbit coupling a gap in r²SCAN+rVV10 is usually too narrow, so it needn't be nearer the real one than the gap without."], "structure": {"cell": {"a": 4.314, "c": 23.535}, "sites": [["K", "3a", 0, 0, 0], ["Y", "3a", 0, 0, 0.4894], ["Te", "3a", 0, 0, 0.2324], ["Se", "3a", 0, 0, 0.7592]], "relaxed_in": "r²SCAN+rVV10", "starting_structure": "a calculated one from the Open Quantum Materials Database"}, "values": {"filled_shells": {"K 3p": {"electrons_per_atom": 6.0, "centre_eV": -13.75, "lower_mark_eV": -13.9, "upper_mark_eV": -13.7}, "Y 4d": {"electrons_per_atom": 1.8, "centre_eV": null, "lower_mark_eV": null, "upper_mark_eV": -1.0}, "Te 5s": {"electrons_per_atom": 1.7, "centre_eV": -10.03, "lower_mark_eV": -10.3, "upper_mark_eV": -9.5}, "Te 5p": {"electrons_per_atom": 4.8, "centre_eV": -1.56, "lower_mark_eV": -2.9, "upper_mark_eV": -0.7}, "Se 4p": {"electrons_per_atom": 4.9, "centre_eV": -2.25, "lower_mark_eV": -3.2, "upper_mark_eV": -1.1}}, "shares_within_0.3_eV_of_the_valence_band_top_percent": {"Te 5p": 71, "Se 4p": 19, "Y 4d": 8, "the rest": 2}, "shares_within_0.3_eV_of_the_conduction_band_bottom_percent": {"Y 4d": 77, "Se 4p": 5, "Te 5p": 3, "the rest": 15}, "shares_of_the_highest_filled_state_percent": {"Te 5p": 72, "Se 4p": 23, "Y 4d": 4, "the rest": 1}, "shares_of_the_lowest_empty_state_percent": {"Y 4d": 78, "Se 4p": 5, "Te 5p": 2, "the rest": 16}}, "ground_state": {"method": "r²SCAN+rVV10", "program": "our DFT code", "energy_above_hull_meV_per_atom": 15, "magnetic_order": "none"}, "notes_on_the_results": {"notes": ["Part of Y 4d lies far down, among the s bands, which pull its lower mark down to −9.5 eV, and can pull its centre too, which comes out at −2.69 eV, so neither is given as a value.", "The highest energy at which K 3p holds most of the states is −13.63 eV, and the next band begins 1.20 eV above that."]}, "run_times": {"this_property": ["Our DFT code, r²SCAN+rVV10 single point with density of states (4 atoms, 7×7×7 k-mesh, 15×15×15 k-mesh for the density of states): 37 s on 16 vCPUs (Intel Xeon)."]}}